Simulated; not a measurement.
{"formula": "MnAl", "space_group": "P4/mmm", "property": "thermal expansion", "method": {"name": "the quasi-harmonic approximation to first order (Grüneisen's relation), by finite displacements in r²SCAN", "program": "The DFT code for the forces and stresses, with our own scripts for the phonons and their sums", "known_error": "In our test of r²SCAN on 24 metals, mostly elements, which left out unsettled results, the mean coefficient near 300 K was typically 10% from the measured one, and nine in ten were within 27%."}, "notes": ["Wavevectors q are in the reciprocal axes of the conventional cell.", "The remaining notes are on the crystal's structure and ground state.", "r²SCAN can give a metal moments that are too large, or that the real one lacks, and can choose the wrong order.", "r²SCAN's large moments on Mn made several metals' volumes over 5% too large in our tests."], "structure": {"cell": {"a": 2.786, "c": 3.578}, "sites": [["Mn", "1a", 0, 0, 0], ["Al", "1d", 0.5, 0.5, 0.5]], "relaxed_in": "r²SCAN", "starting_structure": "a calculated one from the Materials Project"}, "values": {"mean_linear_expansion_at_300_K_1e-6_per_K": null}, "ground_state": {"method": "r²SCAN", "program": "dft", "energy_above_hull_meV_per_atom": 0, "magnetic_order": "antiferromagnetic"}, "notes_on_the_results": {"notes": ["The expansion isn't settled, since its modes vary too much over the zone: a set of wavevectors and a finer one give mean linear coefficients of 13.0 and 13.6 × 10⁻⁶/K, and differ by up to 5.4 along an axis. The numbers that follow may be far off, and aren't counted as results. The phonons are frozen waves at 12 special wavevectors, in supercells of up to 16 atoms, with the crystal pulled and pushed by up to 0.8%. As a check, a set that samples the zone more coarsely (2 special wavevectors, in supercells of up to 16 atoms) gives a mean coefficient of 13.0 × 10⁻⁶/K and a mean Grüneisen parameter of 1.34. Along an axis the two sets' coefficients differ by up to 5.4 × 10⁻⁶/K. Both sets were chosen by the learned potential PET-OMat, which gives 6.4 × 10⁻⁶/K for the mean coefficient, on a structure that the potential relaxed and DFT didn't.", "At 300 K the mean linear coefficient is 13.6 × 10⁻⁶/K: 12.7 across c and 15.4 along c. The mean coefficient is 6.3 at 100 K, 11.8 at 200 K, 14.3 at 400 K, 14.7 at 500 K, 15.0 at 700 K and 15.2 at 1000 K, and averages 14.8 from 300 to 1000 K. By 1300 K its length along an axis has changed by over 1.7%, beyond which this first-order theory isn't trusted. At face value, and if the crystal stays solid, it gives 15.3 at 1300 K. The modes and the stiffness are kept as at 0 K, so above 300 K a real crystal's coefficient usually rises further than these do.", "At 300 K the coefficient is the mean Grüneisen parameter, 1.40, times the heat capacity, 2.67 J/(K cm³), over three times the bulk modulus, 91.7 GPa by Reuss's bound, all at the volume that zero-point motion gives at 0 K. The first two multiply to the thermal pressure coefficient, by which the pressure rises at fixed volume: 3.75 MPa/K. The full quasi-harmonic approximation, which lets the crystal soften as it swells and here, as a simplification, takes each frequency as a straight line in the strain, gives 14.2 × 10⁻⁶/K, which is no surer.", "The lower half of the modes, at 175 cm⁻¹ on average and with 85% of their kinetic energy on Mn, have a Grüneisen parameter of 1.30, and add 6.6 × 10⁻⁶/K to the mean coefficient. For the upper half (300 cm⁻¹, 85% on Al) those are 1.55 and 7.0. In the coarser set of wavevectors the parameters differ from these by up to 0.11, and the frequencies by up to 1%. No mode at these wavevectors has a negative Grüneisen parameter.", "If the cell were held, the thermal pressure would grow by 4.03 across c and 3.47 along c, in MPa/K. The compliances that turn that into strain, at the volume of 0 K, are S₁₁ + S₁₂ = 6.07, S₁₃ = −3.37 and S₃₃ = 12.2 per TPa.", "Zero-point motion changes the static crystal's volume by +0.81%, and warming to 300 K by a further +0.74%, which makes 14.10 Å³ per atom. That takes the bulk modulus from the static crystal's 93.0 GPa to 90.6. The heat capacity at 300 K is 22.5 J/(K·mol of atoms) at constant volume, and 22.9 at constant pressure. Of each, 0.3 is the electrons'.", "The calculated modes' frequencies follow, in cm⁻¹ at the volume of 0 K, with each one's Grüneisen parameter under an even pressure in brackets. At q = (0, 0, 1/8), which stands for 3.1% of the zone: 56 (0.82), 2 × 57 (1.59), 2 × 277 (1.58), 309 (2.12). At q = (0, 0, 3/8), which stands for 3.1% of the zone: 2 × 152 (1.65), 159 (1.23), 2 × 248 (1.56), 266 (2.04). At q = (1/4, 0, 1/8), which stands for 12.5% of the zone: 119 (1.21), 123 (1.09), 190 (1.62), 261 (1.54), 288 (1.59), 315 (1.61). At q = (1/4, 0, 3/8), which stands for 12.5% of the zone: 118 (0.49), 165 (1.48), 182 (1.58), 245 (1.46), 286 (1.75), 318 (1.64). At q = (1/2, 0, 1/8), which stands for 6.2% of the zone: 166 (1.54), 199 (1.78), 217 (1.24), 237 (1.40), 292 (1.54), 332 (1.51). At q = (1/2, 0, 3/8), which stands for 6.2% of the zone: 158 (1.12), 164 (0.31), 180 (1.44), 240 (1.37), 316 (1.77), 351 (1.73). At q = (1/4, 1/4, 1/8), which stands for 12.5% of the zone: 167 (1.29), 173 (1.26), 209 (1.51), 287 (1.47), 302 (1.55), 311 (1.53). At q = (1/4, 1/4, 3/8), which stands for 12.5% of the zone: 135 (1.17), 182 (1.17), 196 (1.71), 294 (1.73), 298 (1.45), 313 (1.51). At q = (1/2, 1/4, 1/8), which stands for 12.5% of the zone: 201 (1.33), 212 (1.05), 219 (1.51), 288 (1.32), 308 (1.54), 344 (1.50). At q = (1/2, 1/4, 3/8), which stands for 12.5% of the zone: 168 (1.49), 195 (0.87), 209 (1.57), 294 (1.38), 307 (1.58), 351 (1.52). At q = (1/2, 1/2, 1/8), which stands for 3.1% of the zone: 2 × 219 (1.10), 238 (1.63), 288 (1.22), 2 × 347 (1.63). At q = (1/2, 1/2, 3/8), which stands for 3.1% of the zone: 185 (1.64), 2 × 228 (1.55), 283 (1.28), 2 × 347 (1.43).", "In DFT the crystal has no imaginary mode at the wavevectors that were calculated for these numbers, near the volume that zero-point motion gives it. The electrons are smeared by 0.25 eV, which can hide an instability that comes from states near the Fermi level. The crystal is stable throughout the zone in the learned potential PET-OMat, on a structure that the potential relaxed and DFT didn't. In a metal the axes are much less sure than their mean. Left out are defects, melting and other changes of phase, and any anharmonicity beyond the modes' shift with strain. The spins are held in their order of 0 K at every temperature, so the change of volume as that order is lost, as in Invar, is left out too, as is their heat capacity. Heat's excitation of an ion's low-lying d or f levels isn't calculated, so where such levels are unequally filled the axes can be far off.", "A separate calculation of its harmonic spectrum, by frozen waves, found no imaginary mode at its own wavevectors."]}, "run_times": {"this_property": ["The learned potential PET-OMat, relaxation, and quasi-harmonic phonons in supercells (2-atom unit cell): 34 s on 4 vCPUs (AMD EPYC).", "r²SCAN single point, 10 runs (4 atoms, 3,888 k-points, spin-polarised): 20 to 28 s each on 4 vCPUs (AMD EPYC), summing to 3.9 min.", "r²SCAN single point, 88 runs (16 atoms, spin-polarised): from 12 s (126 k-points) to 46 s (140 k-points) on 16 vCPUs (AMD EPYC), summing to 44 min.", "Together these used 12 vCPU-hours."]}}